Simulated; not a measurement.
{"formula": "BaSn2I6", "space_group": "R-3m", "property": "effective masses", "method": {"name": "r²SCAN+rVV10 without spin–orbit coupling or phonons, as the bare bands' conductivity masses, averaged over each edge's carriers at 300 K", "program": "The DFT code and BoltzTraP2 26.3.1", "known_error": "In our tests against HSE06 with spin–orbit coupling, r²SCAN's mean masses were 8% off for the electrons of 12 semiconductors and 13% off for the holes of nine, which were mostly too light."}, "notes": ["A carrier's mass is the harmonic mean over directions.", "The distance to the next band is the least at one k-point, among the states within 0.1 eV of the edge.", "Spin–orbit coupling on its heavy atoms can change the masses markedly.", "Values are capped at 50 mₑ. A heavier mass is only rough, and the interpolation's noise can make it far too light.", "Coordinates of k are in the reciprocal axes of the conventional cell.", "The remaining notes are on the crystal's structure and ground state.", "The gap of a halide in r²SCAN+rVV10 is typically 25 to 35% too narrow, by our tests.", "With spin–orbit coupling a gap in r²SCAN+rVV10 is usually too narrow, so it needn't be nearer the real one than the gap without."], "values": {"electron_mass_mₑ": 0.44, "electron_masses_by_direction_mₑ": {"in the ab plane": 0.29, "along c": 15}, "electron_density_of_states_mass_mₑ": 0.58, "effective_density_of_conduction_states_at_300_K_per_cm3": 1.1e+19, "conduction_bottom_at": "Γ", "distance_to_the_next_conduction_band_eV": 0.08, "hole_mass_mₑ": 1.6, "hole_masses_by_direction_mₑ": {"in the ab plane": 1.1, "along c": "over 50"}, "hole_density_of_states_mass_mₑ": 2.7, "effective_density_of_valence_states_at_300_K_per_cm3": 1.1e+20, "valence_top_at": "near k = (0.33, 0.33, 0)", "distance_to_the_next_valence_band_eV": 0.17}, "structure": {"cell": {"a": 4.667, "c": 62.934}, "sites": [["Ba", "3a", 0, 0, 0], ["Sn", "6c", 0, 0, 0.4464], ["I", "6c", 0, 0, 0.0852], ["I", "6c", 0, 0, 0.1924], ["I", "6c", 0, 0, 0.3007]], "relaxed_in": "r²SCAN+rVV10", "starting_structure": "a calculated one, made by putting other elements into a structure from the Materials Project or the Crystallography Open Database and relaxing it with the learned potential PET-OMat"}, "ground_state": {"method": "r²SCAN+rVV10", "program": "dft", "energy_above_hull_meV_per_atom": 62, "magnetic_order": "none"}, "notes_on_the_results": {"notes": ["Holes, whose edge lies at a point near k = (0.33, 0.33, 0): 1.05 mₑ in the ab plane and 700 along c, with a harmonic mean of 1.57. Their density-of-states mass, with all bands and valleys, is 2.75 mₑ. At the edge's own wavevector, the next band lies 0.32 eV lower. Among the states within 0.1 eV of the edge, that vertical distance falls to about 0.17 eV."]}, "run_times": {"this_property": ["r²SCAN+rVV10 single point with band energies (9 atoms, 25 k-points, bands at 21 k-points): 13 s on 4 vCPUs (Intel Xeon).", "r²SCAN+rVV10 single point with band energies, 5 runs (9 atoms, 25 k-points): from 9 s (bands at 47 k-points) to 44 s (bands at 249 k-points) on 16 vCPUs (Intel Xeon), summing to 2.4 min.", "BoltzTraP2, band interpolation and Boltzmann transport (9 atoms, 4 bands, 426 irreducible k-points): 15 s on 4 vCPUs (AMD EPYC).", "Together these used 40 vCPU-minutes."]}}